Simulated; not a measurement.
{"formula": "InGaN2", "space_group": "I-42d", "property": "Raman spectrum", "method": {"name": "harmonic modes at Γ, from force constants, Born charges and Raman tensors by perturbation theory in r²SCAN, with Placzek's formula for a powder's areas at 532 nm and 300 K, off resonance", "program": "The DFT code, with our own scripts for the modes, their symmetries and their areas", "known_error": "In our tests on 40 insulators, half of 110 measured Raman lines were met within 1.4%, and nine in ten within 7%; the line of largest area was the one that is measured strongest in 8 of 10 crystals (whose spectra we took from memory), and no efficiency was set against a measured one."}, "notes": ["Strongest means of largest area. Widths aren't calculated, and a narrow line may stand taller.", "Only a few kinds of bond are examined in naming a mode's motion, so it may also stretch others."], "caution": "Some of these results are doubtful; see the notes after them.", "structure": {"cell": {"a": 4.771, "c": 9.364}, "sites": [["In", "4a", 0, 0, 0], ["Ga", "4b", 0, 0, 0.5], ["N", "8d", 0.2863, 0.25, 0.125]], "relaxed_in": "r²SCAN", "starting_structure": "a calculated one from the Alexandria database"}, "values": {"lines_allowed_by_symmetry": 13, "strongest_line_cm-1": 498, "strongest_line_percent_of_area": 39, "strongest_line_efficiency_1e-9_per_cm_per_sr": 580, "total_efficiency_1e-9_per_cm_per_sr": 1500, "lines": [{"frequency_cm-1": 142, "symmetry": "E", "area_percent_of_strongest": "<1", "kinetic_energy_and_motion": "In 84%"}, {"frequency_cm-1": 158, "symmetry": "B1", "area_percent_of_strongest": "<1", "kinetic_energy_and_motion": "In 78%, Ga 19%"}, {"frequency_cm-1": 166, "symmetry": "B2", "area_percent_of_strongest": 12, "kinetic_energy_and_motion": "Ga 54%, In 41%"}, {"frequency_cm-1": 206, "symmetry": "E", "area_percent_of_strongest": 2, "kinetic_energy_and_motion": "Ga 68%, In 27%"}, {"frequency_cm-1": 257, "symmetry": "E", "area_percent_of_strongest": 5, "kinetic_energy_and_motion": "Ga 73%, In 26%"}, {"frequency_cm-1": 295, "symmetry": "B1", "area_percent_of_strongest": "<1", "kinetic_energy_and_motion": "Ga 79%, In 20%"}, {"frequency_cm-1": 486, "symmetry": "B2", "area_percent_of_strongest": 57, "kinetic_energy_and_motion": "N 86%"}, {"frequency_cm-1": 498, "symmetry": "E", "area_percent_of_strongest": 100, "kinetic_energy_and_motion": "N 87%"}, {"frequency_cm-1": 532, "symmetry": "E", "area_percent_of_strongest": 7, "kinetic_energy_and_motion": "N 93%"}, {"frequency_cm-1": 586, "symmetry": "A1", "area_percent_of_strongest": 59, "kinetic_energy_and_motion": "N 100%"}, {"frequency_cm-1": 600, "symmetry": "E", "area_percent_of_strongest": 9, "kinetic_energy_and_motion": "N 95%; stretches Ga–N"}, {"frequency_cm-1": 613, "symmetry": "B1", "area_percent_of_strongest": "<1", "kinetic_energy_and_motion": "N 97%; stretches Ga–N"}, {"frequency_cm-1": 627, "symmetry": "B2", "area_percent_of_strongest": 5, "kinetic_energy_and_motion": "N 95%; stretches Ga–N"}], "optical_modes_by_where_symmetry_allows_them": {"Raman": "A1 + 3B1", "Raman and infrared": "3B2 + 6E", "neither Raman nor infrared": "2A2"}, "mean_electronic_permittivity": 6.98}, "ground_state": {"method": "r²SCAN", "program": "dft", "energy_above_hull_meV_per_atom": 33, "magnetic_order": "none"}, "notes_on_the_results": {"notes": ["With a least direct gap of only 0.77 eV in r²SCAN, the Raman strengths are rough, and in our test a gap of 1.2 eV gave ZnO the wrong strongest line. They grow fast as a gap narrows, so any error in the gap shows in them, and a laser of 2.33 eV that is near the real gap, or above it, gives other strengths, by resonance.", "Polar modes are given at their transverse frequencies, with only the Raman area that is scattered within about 15 cm⁻¹ of those. Their longitudinal and oblique waves scatter at other frequencies, up to 670 cm⁻¹, and are left out of the lines, the total and the shares.", "A separate calculation of its harmonic spectrum, by frozen waves, found no imaginary mode at its own wavevectors.", "The remaining notes are on the crystal's structure and ground state.", "At its size, the gap in r²SCAN is typically 20 to 40% too narrow, by our tests, and can be under half the real one."]}, "run_times": {"this_property": ["r²SCAN DFPT Γ-point phonons, permittivity and Born charges with their ground state (8 atoms, 400 k-points, further k-points of its own for the field's response): 30 s on 16 vCPUs (AMD EPYC).", "r²SCAN DFPT Raman tensors and χ⁽²⁾ with their ground state (8 atoms, 5×5×5 k-mesh, 9×9×9 k-mesh for the density and further k-points of its own for the field's response): 3.0 min on 16 vCPUs (AMD EPYC).", "Together these used 57 vCPU-minutes."]}}